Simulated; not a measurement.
{"formula": "V6MnFe", "space_group": "P4/mmm", "property": "Bader charges", "method": {"name": "r²SCAN, with Bader's analysis of the density", "program": "our DFT code", "known_error": "In our tests on over 100 crystals, our DFT code's and VASP's mean charges of an element differed by 0.01 e in the median, and by about 0.3 e at most, in perchlorates, where our DFT code's match a calculation with all the electrons."}, "notes": ["Sites are numbered by element in the order of the structure's list, and are given only where an element's atoms differ by 0.05 e or more.", "A Bader charge is not an oxidation state: in a salt it's usually smaller, and in an alloy it also counts how the atoms share the space.", "Our own script averages the atoms' charges, and gives any maximum of the density on a bond between two like atoms of a non-metal or metalloid to those atoms.", "Electrons between the atoms, as in an electride, count as an atom's unless the density has a maximum there.", "The remaining notes are on the crystal's structure and ground state.", "r²SCAN puts the magnetic metals Cr, Fe and Co too low in energy beside many of their compounds, so one that has been made can seem unstable, most of all where that element is among its competing phases.", "r²SCAN can give a metal moments that are too large, or that the real one lacks, and can choose the wrong order."], "structure": {"cell": {"a": 4.157, "c": 5.88}, "sites": [["V", "1a", 0, 0, 0], ["V", "1d", 0.5, 0.5, 0.5], ["V", "4i", 0, 0.5, 0.2506], ["Mn", "1b", 0, 0, 0.5], ["Fe", "1c", 0.5, 0.5, 0]], "relaxed_in": "r²SCAN", "starting_structure": "a calculated one from the Open Quantum Materials Database"}, "values": {"mean_charges_e": {"V": 0.37, "Mn": -1.0, "Fe": -1.23}, "charges_of_unlike_sites_e": {"V1": 0.21, "V2": 0.2, "V3": 0.46}, "mean_basin_volumes_Å3": {"V": 11.7, "Mn": 15.3, "Fe": 15.9}}, "ground_state": {"method": "r²SCAN", "program": "our DFT code", "energy_above_hull_meV_per_atom": 32, "magnetic_order": "ferrimagnetic"}, "run_times": {"this_property": ["Our DFT code, r²SCAN single point with Bader charges (8 atoms, 864 k-points, spin-polarised): 98 s on 4 vCPUs (AMD EPYC)."]}}